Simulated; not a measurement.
{"property": "capture of carriers at a defect's level", "host": "β-Si₃N₄", "formula": "Si3N4", "space_group": "P6_3/m", "defect": "B on a site of Si next to a vacancy of N", "symbol": "B_Si–v_N", "level": "(-1/-2)", "lies_on": "site 1 of N's 2 kinds (3 Si at a mean 1.73 Å in the crystal)", "series": ["Capture at the levels of B_Si–v_N in β-Si₃N₄", "Capture at the (-1/-2) level of B_Si in β-Si₃N₄, alone and with a neighbouring defect", "Capture at the (-1/-2) level of v_N in β-Si₃N₄, alone and with a neighbouring defect"], "method": "Every value is calculated by DFT, and not measured, in our plane-wave PAW DFT code. Each is under its method's name: the screened hybrid HSE06; DD-r²SCAN, which is r²SCAN with a share of 1/ε∞ = 0.248 of unscreened exact exchange; the middle-range hybrid HISS; or plain r²SCAN, whose gap is too narrow. The cell has 168 sites, on r²SCAN's lattice, with one mean-value k-point and smooth cutoffs centred on 480 eV (HSE06 and HISS) and 510 eV (DD-r²SCAN and r²SCAN). Each charge's start came from a search of many sites, shapes and spins in r²SCAN and HSE06, on an earlier build. HSE06 relaxed those starts. To find two states that a downhill path joins, one charge's structure is then given the other charge and relaxed. Each method relaxed both states at those spins, and followed each along the line through the minima, with closed shells kept unpolarised. Lower electronic states were searched for at both minima's structures, and not at the other points. The points take a looser SCF tolerance than the default, which moved a test's energy by under 0.2 meV. Where the carrier leaves its orbital on the defect, the difference of the two curves is extended as a straight line. Levels have Kumagai and Oba's correction (Phys. Rev. B 89, 195205), and count from that method's own band edges. The ions beyond the cell are added, as a second vibration that a point charge displaces, to the relaxation energies, Huang–Rhys factors, light, barriers and cross-sections. Cross-sections follow Alkauskas, Yan and Van de Walle (Phys. Rev. B 90, 075202), on each method's anharmonic curves. All take HSE06's electron–phonon coupling with the bands within 26 meV of the edge, uncorrected for the cell's charge, and a point charge's Sommerfeld factor at HSE06's harmonic mean mass. That analysis is by our own code. There is no spin–orbit coupling, dispersion term, vibrational entropy or narrowing of the gap by vibrations.", "lab_check": {"result": "This kind missed most of the marks that were set before it was compared with measurements. Only its levels passed. The figures are HSE06's, mostly for Si, Ge and GaN, and no gate oxide or silicon nitride was checked.", "levels": "Passed in HSE06 and DD-r²SCAN, and missed in the other two. 55 of 57 were found, and missed by 0.13 eV on average (10% of the gap), and by up to 0.67. DD-r²SCAN's missed by 0.13, HISS's by 0.18 and r²SCAN's by 0.28. Differences within a host missed by 0.14 eV, which is 90% of their mean size, though those over 0.2 eV had the right sign in 93% of pairs. The only three in oxides (Ga₂O₃ and ZnO) were all about 0.4 eV too shallow (34 to 71% of their depth). HSE06's gaps of GaN and AlN are 8% too narrow, and the other hybrids' 5 to 16% too wide. Oxides' gaps may be further off.", "relaxation_energies": "Missed. 20 were too large by 0.17 eV on average (53% of the measured mean), as an offset and not a factor, and the other hybrids' were larger still. In GaN about 0.07 eV of that comes from how the measured ones are defined. Changes within a host were good to 28%, and those over 0.1 eV had the right sign in 96% of pairs. Ten phonon energies were 37% too low, largely as they leave out the ions beyond the cell.", "light": "Missed. All 16 energies were too low, by 0.45 eV on average (17%; DD-r²SCAN's missed by 12% and HISS's by 11%) and by up to 1.3 in ZnO, though changes over 0.2 eV within a host all had the right sign. Ten widths in GaN were within 11% on average, but their order was unreliable.", "cross_sections": "Missed badly. 30 of 44 got a value. The 16 that release under three times their relaxation energy were off by a median factor of 10, and by up to 10⁵. The other 14 were off by a median factor of about 6,000, and by up to 10¹⁰ or more, nearly all too low, as were all 7 at attractive centres.", "barriers": "Missed. The cross-sections' own had a value for only 11, which missed by 0.02 eV on average, or as much as their size. Of the 16 classical barriers on the curves, 8 were under 0.1 eV, and the rest were 0.12 to 2.3 eV. So a high barrier or a small cross-section here doesn't show that the real capture is slow."}, "known_error": "A random sample, of 69 levels of 25 defects, was repeated in HSE06 in a cell about twice as large, at one k-point. In gaps over 2 eV the levels moved by 0.3% of the gap on average, the relaxation energies by 1.5% of their mean and the barriers by 5% of theirs. In narrower gaps those were 1.3%, 7% and 27%, the last mostly in a few cases. Cross-sections typically moved under twofold, but at worst by over 10⁵ (in Ge). By the later, fuller set of those repeats, about one in nine distances between the minima, and one in seven Huang–Rhys factors, moved by 10% or more. Searching 26 crossings in all coordinates changed their barriers by about 20% of their mean, and lowered 5 by over 0.1 eV. In a small cell, VASP's HSE06 repeated 172 sums of the two relaxation energies to 0.3% of their mean in the wider gaps, and to 0.5% in the narrower. In one more it ended in another electronic state, and was 55% higher. A barrier that rests on an extended curve is rough. Searching 61 defects again, with three times the random moves, found a lower state at 7 of their 183 stable charges (4%).", "definitions": "Q is the mass-weighted distance along the straight line from the higher charge's minimum (x = 0) to the lower's (x = 1). A charge's relaxation energy is its energy at the other's structure above its own minimum. Its phonon energy is from the cell's curvature along Q about that minimum, and its Huang–Rhys factor counts the phonons in its relaxation. A barrier on the curves is the least classical energy at which the two states meet, with the carrier at its band's edge. Tunnelling or a crossing off the line can make a real activation energy far lower, and a repulsive centre's field adds to it. Marcus's is (released − λ)²/4λ, for the mean relaxation energy λ, where the two are within twofold. A capture is inverted if it releases more than the final charge's relaxation energy. Light's energies are vertical ones, between the level and that band's edge. They're given where they lie in the gap and both charges keep the carrier on the defect, and don't show that it glows. A width is at half height, for a Gaussian. It takes one vibration along the line for all those in the cell, and so is narrower than they would give wherever soft and stiff ones both take part. A cross-section is for direct capture by many phonons alone, into one final structure, and is the coefficient over √(3kT/m), with the density-of-states mass. It leaves out capture through excited or hydrogen-like states, other vibrations, Auger capture and light, so a real one can be far larger. The carrier is taken to be in its band, though many oxides trap holes by themselves. A host's atom between the sites, with an empty site beside it, has sometimes just swung aside by about 1 Å, with its bonds whole. A small v is a vacancy.", "notes_with_values_in_HSE06_unless_they_name_another_method": ["Some of these results are doubtful; see the notes after them."], "band_gap_eV": {"HSE06": 5.77, "DD-r²SCAN": 6.95, "HISS": 6.62, "r²SCAN": 4.99}, "level_above_valence_band_eV": {"HSE06": 4.51, "DD-r²SCAN": 5.23, "HISS": 5.18, "r²SCAN": 3.9}, "distance_between_the_minima_u½Å": {"HSE06": 5.73, "DD-r²SCAN": 5.71, "HISS": 5.82, "r²SCAN": 5.62}, "longest_move_of_an_atom_Å": {"HSE06": 0.82, "DD-r²SCAN": 0.83, "HISS": 0.85, "r²SCAN": 0.8}, "part_of_each_relaxation_energy_from_ions_beyond_the_cell_eV": 0.21, "states": [{"charge": -1, "net_spin_μB": 1, "structure_in_HSE06": "One B lies 0.60 Å from a 4-fold site of Si, with 3 N at 1.47 to 1.50 Å. A 3-fold site of N is empty, 2.33 Å from the B.", "relaxation_energy_eV": {"HSE06": 1.94, "DD-r²SCAN": 2.13, "HISS": 2.23, "r²SCAN": 1.84}, "phonon_energy_meV": {"HSE06": 42, "DD-r²SCAN": 44, "HISS": 45, "r²SCAN": 41}, "Huang_Rhys_factor": {"HSE06": 42.0, "DD-r²SCAN": 46.0, "HISS": 46.0, "r²SCAN": 41.0}}, {"charge": -2, "net_spin_μB": 0, "structure_in_HSE06": "One B lies on a 4-fold site of Si, with 3 N at 1.56 to 1.64 Å and 1 Si at 2.16 Å. Of the host's other atoms, these have drawn together: Si–Si from 3.00 to 2.45 Å. Of the host's other atoms, these have drawn apart: Si–N from 1.73 to 2.46 Å.", "relaxation_energy_eV": {"HSE06": 1.8, "DD-r²SCAN": 1.9, "HISS": 1.93, "r²SCAN": 1.79}, "phonon_energy_meV": {"HSE06": 50, "DD-r²SCAN": 52, "HISS": 53, "r²SCAN": 50}, "Huang_Rhys_factor": {"HSE06": 33.0, "DD-r²SCAN": 34.0, "HISS": 34.0, "r²SCAN": 33.0}}], "electron_capture": {"reaction": "B_Si–v_N(-1) + e⁻ → B_Si–v_N(-2)", "centre": "repulsive", "energy_released_eV": {"HSE06": 1.26, "DD-r²SCAN": 1.72, "HISS": 1.45, "r²SCAN": 1.08}, "barrier_on_the_curves_eV": {"DD-r²SCAN": 0.04}, "Marcus's_barrier_eV": {"HSE06": 0.05, "DD-r²SCAN": 0.01, "HISS": 0.05, "r²SCAN": 0.07}, "absorbed_light_that_frees_the_carrier_eV": {"HSE06": 3.2, "DD-r²SCAN": 3.85, "HISS": 3.68, "r²SCAN": 2.92}, "direct_multiphonon_cross_section_at_300_K_cm²": {"HSE06": 5.7e-23, "DD-r²SCAN": 8.3e-17, "HISS": 2.7e-20, "r²SCAN": 1.6e-23}, "its_range_among_the_hybrids_in_decades": 6.2, "in_HSE06": {"coupling_eV_per_u½Å": 0.044, "coupling_taken_at": "B_Si–v_N(-2)", "Sommerfeld_factor_at_300_K": 0.0019, "coefficient_at_300_K_cm³_per_s": 7.9e-16, "cross_section_cm²": {"150 K": "under 1e-24", "450 K": 8.3e-21}, "its_activation_energy_near_300_K_eV": 0.35}}, "hole_capture": {"reaction": "B_Si–v_N(-2) + h⁺ → B_Si–v_N(-1)", "centre": "attractive", "energy_released_eV": {"HSE06": 4.51, "DD-r²SCAN": 5.23, "HISS": 5.18, "r²SCAN": 3.9}, "barrier_on_the_curves_eV": {"HSE06": "over 2.5", "DD-r²SCAN": "over 2.5", "HISS": "over 2.5"}, "Marcus's_barrier_eV": {"HSE06": 0.93, "DD-r²SCAN": 1.28, "HISS": 1.15, "r²SCAN": 0.6}, "emitted_light_eV": {"HSE06": 2.57, "DD-r²SCAN": 3.1, "HISS": 2.95, "r²SCAN": 2.07}, "its_width_at_0_K_eV": {"HSE06": 0.56, "DD-r²SCAN": 0.58, "HISS": 0.59, "r²SCAN": 0.55}, "doubts_on_the_cross_section": "An attractive centre often captures much faster through its hydrogen-like states.", "direct_multiphonon_cross_section_at_300_K_cm²": {"HSE06": "under 1e-24", "DD-r²SCAN": "under 1e-24", "HISS": "under 1e-24", "r²SCAN": 3.9e-23}, "in_HSE06": {"coupling_eV_per_u½Å": 0.028, "coupling_taken_at": "B_Si–v_N(-2)", "Sommerfeld_factor_at_300_K": 41.0}}, "agreement_between_methods": {"the_level_lies": {"in the gap's upper half": "HSE06, DD-r²SCAN, HISS and r²SCAN"}, "the_lower_barrier_on_the_curves_is": {"the electron's": "HSE06, DD-r²SCAN, HISS and r²SCAN"}, "the_electron's_capture_is": {"not inverted": "HSE06, DD-r²SCAN, HISS and r²SCAN"}, "the_hole's_capture_is": {"inverted": "HSE06, DD-r²SCAN, HISS and r²SCAN"}, "range_of_λ_among_the_hybrids_as_percent_of_its_mean": 11}, "atoms_in_HSE06": {"orbital_that_takes_the_carrier": "By Löwdin's projections at x = 0.43 and one k-point, which can make like atoms differ, it has 24% on Si2 (mostly p), 19% on Si1 (mostly s), 19% on B1 (mostly p) and 6% on N1 (mostly p), and 4% on the half of the atoms that is furthest from the defect.", "bonds_and_near_distances_that_change_most_Å_from_-1_to_-2": ["Si2–B1 3.431 → 2.160", "Si2–N6 1.784 → 2.458", "Si2–Si1 2.698 → 2.447", "N3–B1 1.501 → 1.638", "N2–B1 1.500 → 1.637", "Si2–N4 1.796 → 1.883"], "columns": "atom | place at x = 0, in Å from the defect's middle | move to x = 1, in Å | moments at x = 0 and 1, in μB | Bader charges likewise", "nearest_atoms": ["B1 | -0.95 0.67 0.00 | 0.26 -0.38 0.00 | 0.01 0.00 | 2.27 1.44", "N1 | -1.81 -0.54 0.00 | -0.26 0.09 0.01 | 0.00 0.00 | -2.35 -2.35", "N2 | -0.61 1.30 -1.32 | 0.09 -0.07 -0.01 | 0.01 0.00 | -2.35 -2.32", "N3 | -0.61 1.30 1.31 | 0.09 -0.07 0.02 | 0.01 0.00 | -2.35 -2.32", "Si1 | 2.33 -0.06 0.00 | 0.18 -0.12 -0.01 | 0.31 0.00 | 2.03 2.15", "Si2 | 0.80 -2.28 0.00 | -0.33 0.75 0.00 | 0.24 0.00 | 2.09 1.84", "N4 | -0.06 -2.90 -1.45 | -0.06 0.26 0.04 | 0.04 0.00 | -2.40 -2.36", "N5 | 2.45 1.77 0.00 | -0.09 -0.15 0.00 | 0.09 0.00 | -2.39 -2.37"]}, "curves_in_HSE06": {"columns": "x | Q in u½Å | the cell's energy in eV above its own minimum, of B_Si–v_N(-1) | of B_Si–v_N(-2). Brackets mark a point that the curve leaves out, as one charge's electrons are changing their state there or before it, and a dash one that wasn't obtained.", "points": ["-0.50 | -2.87 | 2.636 | 4.282", "-0.38 | -2.20 | 1.429 | 3.042", "-0.26 | -1.51 | 0.624 | 2.219", "-0.15 | -0.88 | 0.198 | 1.786", "0.00 | 0.00 | 0.000 | 1.589", "0.14 | 0.82 | 0.133 | 1.714", "0.29 | 1.64 | 0.386 | 1.734", "0.43 | 2.46 | 0.489 | 1.452", "0.57 | 3.27 | 0.588 | 0.995", "0.71 | 4.09 | 0.801 | 0.525", "0.86 | 4.91 | 1.166 | 0.156", "1.00 | 5.73 | 1.732 | 0.000", "1.14 | 6.54 | 2.591 | 0.225", "1.22 | 7.02 | 3.314 | 0.640", "1.31 | 7.53 | 4.395 | 1.452", "1.40 | 8.01 | 5.790 | 2.665"]}, "host_crystal": {"primitive_cell_Å": ["0.0000 0.0000 -2.9061", "3.8027 -6.5865 0.0000", "-7.6055 0.0000 0.0000"], "supercell_matrix": [[0, 2, 1], [0, 1, -1], [-4, -1, 0]], "nearest_image_Å": 13.2, "means_over_directions_in_r²SCAN": {"optical_permittivity": 4.02, "static_permittivity": 7.75, "mean_longitudinal_optical_phonon_meV": 130}, "masses_of_one_band_and_valley_in_HSE06": {"electron": {"density_of_states": 0.71, "harmonic_mean": 0.47}, "hole": {"density_of_states": 1.0, "harmonic_mean": 0.96}}}, "notes_on_the_results": {"notes_with_values_in_HSE06_unless_they_name_another_method": ["B_Si–v_N(-1) is never the lowest charge (a negative U), by at least 0.16 eV: 0 and -2 are equal at 4.67 eV from the valence band's edge.", "In the search for starts this pair at -2 lay above its separated parts at every Fermi level, so there it isn't bound, and would last only while they can't move.", "In HSE06 and HISS the bound on the hole's barrier holds only on this straight line. Two parabolas with the mean relaxation energy would cross at under half that height, so a bent path may be far lower.", "In HSE06, DD-r²SCAN and HISS a curve has a hump between the minima, so the straight line is a poor path, and its barriers, phonon energies and cross-sections may be far off.", "In r²SCAN the carrier changes its orbital on the defect between the minima. The curves keep to one orbital, so barriers beyond that change are less sure.", "In r²SCAN an atom moves by over 0.6 Å, so one straight vibration describes the change only roughly."]}, "run_times": ["HSE06 relaxation and search for lower electronic states in our DFT code, 3 runs (167 atoms): 19 to 33 s each on one H100.", "HSE06 in our DFT code: both charges' relaxations, the points of both curves, and the searches for lower electronic states (167 atoms): 155 s on one H100.", "HSE06 relaxation of the perfect supercell, and band edges in the primitive cell, in our DFT code (168 atoms): 27 s on one H200.", "HSE06 electron–phonon couplings with the band edges in our DFT code (167 atoms): 42 s on one H100.", "DD-r²SCAN in our DFT code: both charges' relaxations, the points of both curves, and the searches for lower electronic states (167 atoms): 324 s on one H100.", "DD-r²SCAN relaxation of the perfect supercell, and band edges in the primitive cell, in our DFT code (168 atoms): 17 s on one H200.", "HISS in our DFT code: both charges' relaxations, the points of both curves, and the searches for lower electronic states (167 atoms): 275 s on one H100.", "HISS relaxation of the perfect supercell, and band edges in the primitive cell, in our DFT code (168 atoms): 37 s on one H200.", "r²SCAN in our DFT code: both charges' relaxations, the points of both curves, and the searches for lower electronic states (167 atoms): 833 s on 32 vCPUs (AMD EPYC 9755).", "r²SCAN relaxation of the perfect supercell, and band edges in the primitive cell, in our DFT code (168 atoms): 12 s on 32 vCPUs (AMD EPYC)."]}